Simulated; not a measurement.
{"formula": "Gd2TiO5", "space_group": "Pnma", "property": "surface energy and band edges", "of": {"face": "(0 0 1)", "termination": "O, with Gd at 0.09 Å beneath it as cut"}, "method": {"name": "r²SCAN on a slab, with HSE06 for the band edges that are marked so", "program": "dft", "known_error": "Magnets with a gap are untested, and on ten faces of other crystals ionisation energies were on average 0.8 eV too low in r²SCAN and 0.4 eV off in HSE06, and up to 1.7 and 1.1 too low."}, "notes": ["The slab was started in the crystal's magnetic order, and no other was tried at the face.", "The band edges are the crystal's own, and leave out the face's states in the gap.", "The moments are sizes, for each element's outermost atoms, however deep those lie. Each is within a sphere whose radius is about 0.4 of its atom's shortest bond, so a change in that bond at the face changes the value by that alone.", "The cut breaks 10.2 Gd–O (2.32 to 2.42 Å) and 5.1 Ti–O (1.90 Å) bonds per nm², for the two new faces together.", "The slab's atoms weren't shaken in DFT, so any distortion that orders the orbitals at the face may have been missed. In our tests with a U on six faces whose ions have a choice of orbitals, shaking lowered two surface energies, by 12 and 23%.", "The slab is bare and stoichiometric. A learned potential (PET-OMat, with Tb for Gd) chose its cut and starting positions, from which r²SCAN relaxed it, with its middle held. A reconstruction may have been missed.", "The remaining notes are on the crystal's structure and ground state.", "In a wide-gap oxide of Ti, V, Nb, Ta, Mo or W, the gap in r²SCAN is typically 0 to 15% below the measured edge of absorption, by our tests.", "r²SCAN can choose the wrong magnetic order, or give one to a crystal that really has none."], "caution": "The crystal's structure or ground state is in some doubt; see the notes after the results.", "values": {"surface_energy_J_per_m2": 1.34, "ionisation_energy_eV": 5.61, "electron_affinity_eV": 1.85, "ionisation_energy_hse06_eV": 6.36, "electron_affinity_hse06_eV": 1.22, "gap_at_face_eV": 3.07, "filled_surface_states_above_valence_top_eV": 0.27, "empty_surface_states_below_conduction_bottom_eV": 0.43, "tensile_surface_stress_averaged_over_directions_N_per_m": 2.3, "outer_atoms_move_out_from_slab_middle_A": {"O": 0.02}, "moment_within_spheres_of_topmost_atoms_μB": {"Gd": 6.78}, "their_moment_within_spheres_in_the_crystal_μB": {"Gd": 6.86}}, "structure": {"cell": {"a": 10.485, "b": 3.744, "c": 11.337}, "sites": [["Gd", "4c", 0.1118, 0.25, 0.2222], ["Gd", "4c", 0.1368, 0.25, 0.5562], ["Ti", "4c", 0.1769, 0.25, 0.8792], ["O", "4c", 0.0121, 0.25, 0.8448], ["O", "4c", 0.224, 0.25, 0.0405], ["O", "4c", 0.26, 0.25, 0.73], ["O", "4c", 0.2653, 0.25, 0.3819], ["O", "4c", 0.4932, 0.25, 0.1046]], "relaxed_in": "r²SCAN", "starting_structure": "a calculated one from the Materials Project", "slab": {"atoms": 64, "thickness_A": 22.7, "surface_cell": {"a": 3.74, "b": 10.49, "gamma": 90.0}}}, "ground_state": {"method": "r²SCAN", "program": "dft", "energy_above_hull_meV_per_atom": 0, "magnetic_order": "antiferromagnetic", "kind_of_order_is_decided_in_this_method": false}, "notes_on_the_results": {"notes": ["Another cut of this face gives 1.37 J/m².", "The remaining notes are on the crystal's structure and ground state.", "Learned potentials relaxed some other structures of this formula and put them higher, and DFT didn't calculate them, so one may still be lower.", "The magnetic order is undecided, since the lowest states are too close to rank with confidence.", "The gap depends on the order: in r²SCAN and on the same k-points, another state, with a net moment of 3.5 μB per formula unit, has a gap that is 0.05 eV narrower."]}, "run_times": {"this_property": ["The learned potential PET-OMat, first guess at the structure, which DFT may not use (32 atoms): 9 s on 4 vCPUs (Intel Xeon).", "The learned potential PET-OMat, screening and relaxations of candidate slabs, 4 runs: from 2.0 min (at most 96 atoms, 1 face) to 10 min (at most 200 atoms, 7 faces) on 16 vCPUs, summing to 22 min.", "r²SCAN relaxation in a fixed cell, 7 runs (spin-polarised, cell with vacuum): from 3.0 min (32 atoms, 10 k-points, 5 steps) to 84 min (128 atoms, 4 k-points, 6 steps) on 16 vCPUs, summing to 3.5 h.", "r²SCAN relaxation in a fixed cell (192 atoms, 4 k-points, spin-polarised, cell with vacuum, 7 steps): 98 min on 32 vCPUs (AMD EPYC).", "r²SCAN single point, 14 runs (spin-polarised): from 35 s (32 atoms, 8 k-points, cell with vacuum) to 42 min (128 atoms, 4 k-points, cell with vacuum) on 16 vCPUs, summing to 86 min.", "r²SCAN single point (192 atoms, 4 k-points, spin-polarised, cell with vacuum): 20 min on 32 vCPUs (AMD EPYC).", "r²SCAN single point with band energies (192 atoms, 4 k-points, bands at 12 k-points, spin-polarised, cell with vacuum): 59 min on 32 vCPUs (AMD EPYC).", "r²SCAN single point with band energies (32 atoms, 12 k-points, bands at 1 k-point, spin-polarised): 2.3 min on 4 vCPUs (Intel Xeon).", "r²SCAN single point with band energies, 4 runs (spin-polarised): from 1.9 min (32 atoms, 24 k-points, bands at 1 k-point) to 48 min (96 atoms, 12 k-points, bands at 21 k-points, cell with vacuum) on 16 vCPUs, summing to 78 min.", "HSE06 single point with band energies (32 atoms, 12 k-points, bands at 2 k-points, spin-polarised): 9.8 min on 16 vCPUs (AMD EPYC).", "HSE06 single point, 2 runs (spin-polarised, cell with vacuum): 76 min (64 atoms, 4 k-points) and 5.9 h (128 atoms, 2 k-points) on 32 vCPUs.", "HSE06 single point, 2 runs (32 atoms, 8 k-points, spin-polarised, cell with vacuum): 20 to 23 min each on 16 vCPUs (AMD EPYC).", "Together these used 444 vCPU-hours.", "These runs were for 4 cuts of its faces together."]}}